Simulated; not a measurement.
{"formula": "HfTi4Zn", "space_group": "P4/mmm", "property": "plasma frequency and Fermi velocity", "method": {"name": "r²SCAN", "program": "The DFT code and BoltzTraP2 26.3.1", "known_error": "In our tests on 28 metals, its plasma frequencies missed the measured ones by 13% in the median and were mostly too high, most of all in the magnets Fe and FeSn, at 1.7 and 2.6 times the measured."}, "notes": ["BoltzTraP2 interpolated the bands from 198 irreducible k-points. The sums over the Fermi surface are at 300 K, without spin–orbit coupling. The plasma frequency is Drude's, unscreened. All electrons are taken to have one mean free path λ, which isn't calculated. Correlations that make electrons heavier are left out."], "structure": {"cell": {"a": 2.997, "c": 11.726}, "sites": [["Hf", "1a", 0, 0, 0], ["Ti", "2g", 0, 0, 0.3506], ["Ti", "2h", 0.5, 0.5, 0.1885], ["Zn", "1d", 0.5, 0.5, 0.5]], "relaxed_in": "r²SCAN", "starting_structure": "a calculated one from the Alexandria database"}, "values": {"plasma_frequency_eV": 3.78, "rms_fermi_velocity_1e5_m_per_s": 2.81, "resistivity_times_mean_free_path_1e-16_ohm_m2": 10.4, "lowest_plasma_frequency_eV": 3.27, "highest_plasma_frequency_eV": 4.0, "resistivity_times_mean_free_path_along_best_axis_1e-16_ohm_m2": 8.91, "resistivity_times_mean_free_path_along_worst_axis_1e-16_ohm_m2": 15.8}, "ground_state": {"method": "r²SCAN", "program": "dft", "energy_above_hull_meV_per_atom": 67, "magnetic_order": "none"}, "notes_on_the_results": {"notes": ["The plasma frequency is 4.00 eV in the ab plane and 3.27 along c, with a root mean square of 3.78. On their own k-mesh, these sums have 1.21 states per eV and atom at the Fermi level.", "The resistivity times λ is 8.91 × 10⁻¹⁶ Ω m² in the ab plane and 15.8 along c, with a harmonic mean of 10.4."]}, "run_times": {"this_property": ["r²SCAN single point with band energies, 3 runs (6 atoms, 400 k-points): from 13 s (bands at 84 k-points) to 26 s (bands at 320 k-points) on 4 vCPUs (AMD EPYC), summing to 57 s.", "BoltzTraP2, band interpolation and Boltzmann transport, 2 runs (6 atoms, 7 bands): 4 s (84 irreducible k-points) and 4 s (198 irreducible k-points) on 4 vCPUs (Intel Xeon).", "Together these used 4.3 vCPU-minutes."]}}